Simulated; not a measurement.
{"formula": "Zr2SeS3", "space_group": "C2/m", "property": "point defect", "of": {"defect": "S on Se's site"}, "method": {"name": "r²SCAN+rVV10 supercell at one k-point, searched from several starting structures in PBEsol, corrected for its size, and set against HSE06's band edges", "program": "VASP 6.6.1, with our DFT code for the band edges and the permittivity, and pydefect 0.10.1 for the correction"}, "notes": ["Charges from +2 to −2 were calculated, in a supercell of 48 atoms whose images lie 9.8 Å apart. There, at one mean-value k-point, away from Γ, VASP relaxed 16 defect structures with PBEsol, and then, with r²SCAN+rVV10, the best at each charge that the defect held. A relaxation stops, often at its first step in the second functional, once it is predicted to gain under 4 meV more in the first or 8 meV in the second, and that gain is counted. One that runs out of steps may have up to 50 meV left. The size correction (after Kumagai and Oba) uses a static permittivity of 5 to 46 by axis.", "An electron that might trap itself beside it wasn't sought. Only the nearest neighbours are listed, so longer bonds may be left out."], "caution": "The crystal's structure or ground state is in some doubt; see the notes after the results.", "structure": {"cell": {"a": 16.075, "b": 3.707, "c": 12.832, "beta": 130.54}, "sites": [["Zr", "4i", 0.2457, 0, 0.1206], ["Zr", "4i", 0.2528, 0, 0.626], ["Se", "4i", 0.1209, 0, 0.6865], ["S", "4i", 0.1314, 0, 0.1949], ["S", "4i", 0.3677, 0, 0.0549], ["S", "4i", 0.3662, 0, 0.5518]], "relaxed_in": "r²SCAN+rVV10", "starting_structure": "a calculated one from the Alexandria database"}, "values": {"host_band_gap_eV": 1.34, "stable_charges": [0], "transition_levels": [], "formation_energy_with_fermi_level_at_valence_band_top_eV": {"+2": 0.8, "0": -0.01}, "formation_energy_with_fermi_level_in_mid_gap_eV": -0.01, "growth_for_these_energies": {"favours_the_defect": "most", "chemical_potentials_from_elements_at_0_K_eV": {"S": -0.61, "Se": -0.27}, "in_equilibrium_with": ["the phases into which the crystal would decompose, in its place", "solid ZrS₂ from the Materials Project", "solid ZrSe₂ from the Materials Project"]}}, "ground_state": {"method": "r²SCAN+rVV10", "program": "our DFT code", "energy_above_hull_meV_per_atom": 10, "magnetic_order": "none"}, "notes_on_the_results": {"notes": ["Aligned by the mean electrostatic potential, HSE06's valence-band top lies 0.24 eV below r²SCAN+rVV10's, and its conduction-band bottom 0.18 eV above r²SCAN+rVV10's, whose gap is 0.92 eV with the supercell's settings. Unless it is said below, a deep level stays put while those edges move, so its depth changes by that edge's shift.", "The defect is neutral at every Fermi level, with no level in the gap. No positive state was found to be stable in the gap (though the crossing (+2/0) lies only 0.41 eV inside the valence band).", "At a charge of 0, it has 3 Zr at 2.56 Å, where Se had 3 Zr at 2.69 Å.", "These energies put the crystal 10 meV per atom above its competing phases of other formulas, which is within the functional's error, so it is taken as level with them, which narrows the chemical potentials' range or fixes them.", "When neutral it costs about nothing, so it mixes freely with the host.", "The remaining notes are on the crystal's structure and ground state.", "At its size, the gap in r²SCAN+rVV10 is typically 20 to 40% too narrow, by our tests, and can be under half the real one."], "on_the_method": {"known_error": "This sort of defect wasn't checked systematically, but donors' levels deeper than 0.1 eV were 0.4 eV from measured ones on average, and anion vacancies' 0.6 eV; formation energies were 0.5 eV off for Schottky and Frenkel pairs, nearly all in halides, and a like calculation of neutral oxygen vacancies was 0.8 eV off."}}, "run_times": {"this_property": ["Our DFT code, r²SCAN single point, 2 runs (12 atoms): 14 s (36 k-points) and 24 s (135 k-points) on 4 vCPUs (AMD EPYC).", "Our DFT code, r²SCAN single point with band energies, 2 runs (12 atoms, 80 k-points): 9 s (bands at 69 k-points) and 15 s (bands at 157 k-points) on 16 vCPUs (AMD EPYC).", "Our DFT code, HSE06 single point with band energies (12 atoms, 60 k-points, bands at 4 k-points): 2.8 min on 16 vCPUs (AMD EPYC).", "Our DFT code, r²SCAN single point with band energies (12 atoms, 81 k-points, bands at 4 k-points): 12 s on 4 vCPUs (AMD EPYC).", "Our DFT code, r²SCAN DFPT Γ-point phonons, permittivity and Born charges with their ground state (12 atoms, 80 k-points, 320-point k-mesh for the density and further k-points of its own for the field's response): 2.5 min on 16 vCPUs (AMD EPYC).", "pydefect, finite-size charge corrections, 16 runs: 2 to 4 s each on 4 vCPUs (AMD EPYC), summing to 48 s.", "Its runs, timed or not, include those on the perfect crystal, and any on an element, but not those behind its hull of competing phases."]}}